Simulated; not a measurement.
{"material": "amorphous Si₇₀C₁₃H₁₂N₅ at 2.350 g/cm³", "nominal_atomic_percent": {"C": 13.0, "H": 12.0, "N": 5.0, "Si": 70.0}, "how_its_cells_were_made": "Learned potentials (NEPs) cooled 6 melts of about 108 atoms (starting temperature 2800 to 3200 K) at 6.1 to 110 K/ps, at the stated density. Of several coolings of each, the amorphous one of lowest energy was annealed by the learned potential PET-MAD. The amorphous ones were 1 from NEP89 and 5 from the NEP fitted to PBEsol. VASP, in r²SCAN+rVV10 without spin, then relaxed each glass's atoms at 0 K. Springs hindered gas molecules from forming while it was hot. The density is an input. So fast a quench leaves far more dangling bonds than a real film has, and the composition may really crystallise or unmix.", "cell": "Number 2 of 6. One cell's values scatter about the glass's.", "atoms_in_the_cell": {"C": 14, "H": 13, "N": 5, "Si": 75}, "structure": {"method": "A learned potential's quench, last relaxed in r²SCAN+rVV10 by our DFT code.", "cubic_cell_side_angstrom": 11.855, "positions_angstrom": {"C": [[10.13, 9.3, 5.93], [9.95, 0.48, 5.5], [5.19, 10.01, 6.01], [7.83, 10.29, 4.25], [0.82, 10.85, 6.48], [6.22, 8.88, 8.64], [7.43, 7.86, 6.17], [5.93, 7.52, 3.73], [7.86, 10.77, 7.16], [4.38, 7.04, 6.56], [6.5, 5.05, 5.59], [0.08, 8.39, 8.44], [9.48, 5.15, 6.11], [7.66, 5.95, 8.5]], "H": [[4.23, 5.44, 4.29], [4.56, 0.39, 7.61], [5.15, 9.54, 0.23], [6.33, 0.52, 5.48], [4.47, 10.23, 10.38], [7.86, 10.78, 9.92], [2.68, 1.18, 10.76], [7.64, 9.98, 1.56], [0.24, 5.1, 5.3], [7.28, 9.41, 11.52], [0.7, 1.02, 4.66], [0.77, 0.07, 9.31], [2.48, 4.11, 5.89]], "N": [[0.46, 1.89, 7.1], [9.01, 8.41, 8.5], [9.03, 7.61, 3.84], [10.87, 10.54, 3.36], [10.48, 11.06, 8.18]], "Si": [[3.99, 9.65, 1.16], [8.96, 1.0, 2.08], [1.82, 9.79, 5.24], [6.44, 4.5, 11.32], [7.84, 8.03, 11.48], [1.12, 7.95, 1.89], [6.61, 2.24, 4.02], [4.29, 8.3, 3.12], [7.31, 11.03, 2.56], [10.38, 7.77, 9.34], [2.22, 1.76, 7.42], [11.59, 3.01, 8.24], [3.25, 7.3, 9.66], [9.7, 10.66, 4.67], [2.75, 2.55, 3.31], [10.25, 8.38, 11.57], [9.55, 4.18, 4.45], [4.13, 10.62, 7.41], [1.05, 4.78, 9.01], [11.15, 6.04, 5.97], [9.71, 4.0, 7.56], [3.05, 3.61, 8.7], [4.53, 9.23, 9.28], [2.53, 7.53, 5.98], [5.39, 0.72, 8.97], [11.61, 6.65, 0.56], [10.13, 5.14, 1.42], [1.99, 4.71, 2.74], [9.73, 2.37, 0.2], [1.61, 8.99, 9.47], [0.26, 2.54, 0.06], [7.56, 7.7, 9.21], [4.04, 10.21, 4.49], [6.31, 2.64, 8.02], [0.81, 6.81, 7.59], [8.78, 4.42, 11.48], [6.23, 4.83, 9.0], [4.91, 11.41, 2.55], [6.95, 10.64, 8.76], [3.86, 2.0, 10.34], [10.55, 7.89, 4.74], [11.0, 11.71, 2.04], [4.84, 1.89, 2.42], [0.89, 4.79, 11.36], [4.71, 3.15, 0.35], [4.24, 5.81, 8.12], [7.14, 4.47, 3.88], [8.63, 9.04, 6.97], [11.15, 11.68, 9.69], [2.98, 4.88, 0.59], [11.84, 0.66, 5.91], [0.62, 1.82, 2.31], [7.81, 6.01, 6.58], [10.14, 1.87, 9.86], [1.79, 9.39, 0.11], [9.0, 1.82, 4.38], [8.76, 6.24, 2.86], [5.75, 8.39, 6.85], [8.54, 2.13, 8.14], [2.46, 6.87, 3.59], [11.34, 9.82, 7.26], [11.5, 3.91, 2.88], [3.27, 2.87, 5.58], [5.21, 6.27, 5.04], [11.46, 10.51, 11.84], [6.05, 6.62, 0.28], [9.26, 0.12, 7.24], [6.49, 6.21, 2.48], [3.73, 7.07, 0.09], [1.99, 11.22, 7.91], [9.35, 5.45, 9.36], [7.52, 8.37, 4.38], [6.78, 10.96, 5.68], [0.18, 9.22, 3.55], [5.64, 3.3, 5.89]]}}, "density": {"method": "It's an input.", "g_per_cm3": 2.35}, "pressure": {"method": "The static pressure at that density, in r²SCAN+rVV10 by our DFT code.", "known_error": "It was within 1.5 GPa of VASP's in 19 films. It depends on the quench, and isn't a prediction of a deposited film's stress.", "gpa": -1.0}, "thermal_conductivity": {"method": "Calculated by the harmonic theory of Allen and Feldman, in r²SCAN+rVV10 without spin, by our plane-wave PAW DFT code. That relaxed the cell's atoms again at its volume, to 0.003 eV/Å, and found its force constants by perturbation theory, at 500 eV and the k-point (¼, ¼, ¼). They were interpolated to 4×4×4 wavevectors, with the long-ranged forces of the Born charges. A mode's diffusivity sums its couplings to the others by the heat flux, and we gave that sum's delta function a Gaussian's standard deviation of 1.3 meV, which is four spacings of the lower half of the modes. The modes have Bose–Einstein statistics, and the structure is frozen at every temperature. Anharmonicity, the long free paths of sound waves, any electrons' heat and a film's interfaces are left out.", "known_error": "It failed its check, and can read far too low. For 17 films of silicon nitride, silicon and carbon at room temperature, it gave a median 0.7 of the measured value, and 0.4 to 1.0 for eight in ten. It told them apart no better than one constant does. Hydrogenated silicon came out at a third of the measured value, and a bulk diamond-like carbon at under a tenth. Three carbon films read 0.8 to 1.5 at room temperature, and 0.4 to 0.9 at 100 K.", "cautions": ["Some of these results are doubtful; see the notes after them."], "at_300_k_w_per_m_k": 0.702, "along_x_y_and_z_at_300_k_w_per_m_k": [0.807, 0.668, 0.631], "by_temperature_w_per_m_k": {"100 K": 0.383, "150 K": 0.526, "200 K": 0.613, "250 K": 0.667, "300 K": 0.702, "400 K": 0.743, "500 K": 0.764, "600 K": 0.777}, "notes_on_the_results": {"cautions": ["In this cell, halving or doubling the Gaussian changes the value at 100 K by 16%."]}}, "dielectric_response": {"method": "Perturbation theory in r²SCAN+rVV10 by our DFT code, on a shifted 2×2×2 mesh, with the ions' part from the harmonic modes at Γ. One soft mode can dominate that part in a cell.", "known_error": "These weren't checked against measurements, and defect levels in a quenched cell's gap can inflate them. In 16 cells the electronic constant was a median 7% above that of a method in VASP, and the static one 11%. In this cell, the program warned that the k-points may be too few for this response.", "electronic_dielectric_constant": 14.8, "static_dielectric_constant": 17.7, "mean_born_charges_e": {"C": -3.17, "H": -0.69, "N": -3.53, "Si": 0.95}}, "run_times": ["r²SCAN+rVV10 relaxation, perturbation theory with a field and Allen–Feldman sums in our DFT code (107 atoms): 764 s on 16 vCPUs (AMD EPYC)."]}